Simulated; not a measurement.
{"formula": "Np3PuO8", "space_group": "Pm-3m", "property": "magnetic ground state among collinear orders", "method": {"name": "r²SCAN", "program": "dft", "known_error": "On compounds of Ce, Yb and the actinides in our tests, it told rightly whether a magnet has a net moment or is an antiferromagnet in 29 of 41, and gave moments to 30 of 43 that have no magnetic order."}, "notes": ["The moments are spins alone, and a site's is that within a sphere whose radius is about 0.4 of its atom's shortest bond.", "The values with spin–orbit coupling rest on a further run, with no atom moved and the spins started along c. All the others leave it out. A small change in an actinide's spin doesn't show that the coupling matters little.", "A partly filled 5f shell has several states in r²SCAN, and a calculation can end in one that is up to 0.1 eV per atom above the lowest, with another gap and another ranking of the magnetic orders.", "The moments on neptunium and plutonium are the spins alone, without the orbital moment, which opposes the spin and is usually as large or larger. The real moments on neptunium and plutonium, and their order, may be quite different, or they may vanish.", "The fillings of the 5f orbitals in these states weren't compared, so some of the difference between them may not be a coupling of the spins.", "r²SCAN puts the filled 5f levels of neptunium and plutonium too high and the empty ones too low, so the real gap may be much wider than r²SCAN's, as it was by 1.5 to 2 eV in our tests of three dioxides.", "The ground state's two gaps alone don't show whether spin–orbit coupling has inverted the bands."], "caution": "Some of these results are doubtful; see the notes after them.", "structure": {"cell": {"a": 5.421}, "sites": [["Np", "3c", 0, 0.5, 0.5], ["Pu", "1a", 0, 0, 0], ["O", "8g", 0.2499, 0.2499, 0.2499]], "relaxed_in": "r²SCAN", "starting_structure": "a guess, made by putting other elements into another crystal's structure, and relaxing or resizing it with learned potentials"}, "values": {"magnetic_order": "ferrimagnetic", "kind_of_order_is_decided_in_this_method": true, "net_moment_μB_per_formula_unit": 7.0, "magnetisation_T": 0.51, "site_moments_μB": {"Np": [2.66, -2.63], "Pu": 3.68}, "with_spin_orbit": {"sizes_of_spin_moments_μB": {"Np": 2.48, "Pu": 3.58}, "net_spin_moment_μB_per_formula_unit": 6.71}, "without_it_on_the_same_k_points": {"sizes_of_spin_moments_μB": {"Np": 2.65, "Pu": 3.68}, "net_spin_moment_μB_per_formula_unit": 7.0}, "list_of_orders_from_another_structure_or_filling": [{"order": "spins opposed in 2/3 of the Np–Np pairs at 3.83 Å, 2/3 of the Np–Pu pairs at 3.83 Å and none of the Np–Np pairs at 5.41 Å", "energy_meV_per_magnetic_atom": -50}, {"order": "the ground state's order (spins opposed in 2/3 of the Np–Np pairs at 3.83 Å, 1/3 of the Np–Pu pairs at 3.83 Å and none of the Np–Np pairs at 5.41 Å)", "energy_meV_per_magnetic_atom": -50}, {"order": "spins opposed in 2/3 of the Np–Np pairs at 3.83 Å, 2/3 of the Np–Pu pairs at 3.83 Å and 1/3 of the Np–Np pairs at 5.41 Å", "energy_meV_per_magnetic_atom": -45}, {"order": "parallel spins", "energy_meV_per_magnetic_atom": 0}, {"order": "Np opposed to Pu (spins opposed in none of the Np–Np pairs at 3.83 Å, all of the Np–Pu pairs at 3.83 Å and none of the Np–Np pairs at 5.41 Å)", "energy_meV_per_magnetic_atom": 61}]}, "ground_state": {"method": "r²SCAN", "program": "dft", "energy_above_hull_meV_per_atom": 7}, "notes_on_the_results": {"notes": ["By their coarse meshes of k-points, the list's energies can be several meV off.", "The runs in the list of orders had another structure, spin state or filling of the orbitals than the ground state, so their energies don't measure the coupling of its spins.", "Spins are opposed in 2/3 of the Np–Np pairs at 3.83 Å and in 1/3 of the Np–Pu pairs at 3.83 Å.", "This is the lowest state found from six collinear starts. The list's distances and energies, per Np or Pu atom, are from rougher runs with fewer k-points, on the structure to which parallel spins first relaxed. With the two compared states relaxed and with the full k-points, this state lies 28 meV per Np or Pu atom below parallel spins. The order that is lowest in the list has no final run to set against this one, so the pattern of the opposed spins is in doubt. The list leaves out further states, from +34 up.", "Parallel spins gain 24 meV per Np or Pu atom by a distortion that changes the crystal's symmetry, to which an opposed order led, and the comparison allows for that. Much of that gain may come from another filling of the f orbitals, and not from the atoms' moves.", "In its magnetic order, a distortion strains the crystal by up to 0.3%, which is averaged out in the structure that is given."]}}